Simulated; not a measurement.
{"series": "on amorphous Ta₂O₅ with 4.7 OH per nm²: Zr(NEtMe)₄ loses one NEtMe after another, the first as it arrives from the gas", "what_changes": "the number of ligands already lost", "about": "These values are gathered from the members' own records, and the series may have further members that aren't given here. A pair of members is compared in the methods that have both. The methods disagree on it if two put it in opposite orders, each by more than any stated margin, and it's otherwise too close to tell if one is within that margin. Signs are counted likewise. A percentage is null where the mean size is within the margin. Agreement between methods doesn't show that they're right.", "quantities": [{"quantity": "the reaction energy, in eV", "methods_and_checks": ["Plane-wave PAW DFT on slabs in the DFT code, with no zero-point terms. A learned potential proposed the structures, r²SCAN+rVV10 converged them, and any other method is a single point on those. This sort of step missed our check against measurements. Against 4 measured apparent activation energies, of silanes with silica's OH and of water with Al–CH₃, with zero-point terms added, r²SCAN+rVV10 was off by 0.27 eV on average (31% of their mean size), and too low in 2. On the same structures the error was 0.26 eV (30%) in HSE06-D3(BJ), 0.28 eV (33%) in rev-vdW-DF2, 0.48 eV (56%) in RPBE. Of 5 differences over 0.3 eV between those cases, r²SCAN+rVV10 had the right sign in 3, and was off by 0.45 eV (55%) on average. One reference was measured in supercritical CO₂, and one is our slope through two measured rates. No barrier of a metal precursor, or on a nitride, was checked. As a rough test of energies, one molecule's ligand exchanges in r²SCAN+rVV10 released this share of a whole cycle's measured heat, which includes the film's condensation: 72% for Al₂O₃. RPBE has no dispersion term, so can put a state that dispersion binds, as it does a large adsorbed molecule, far too high. The methods' agreement is therefore also counted without it."], "members": [{"member": "0", "note": "Its own record lists a doubt. Its largest rise ends at a product far above its lowest. It lies at whichever site of one amorphous patch its own search chose, so a difference from another member can be that of their sites.", "r²SCAN+rVV10": -2.36, "HSE06-D3(BJ)": -2.49, "rev-vdW-DF2": -2.16, "RPBE": -0.93, "ωB97M-V": -2.35}, {"member": "1", "note": "Its own record lists a doubt. Its step draws two distant sites together, and its energies may be far lower at a closer pair. In RPBE another of its products lies lower. It lies at whichever site of one amorphous patch its own search chose, so a difference from another member can be that of their sites.", "r²SCAN+rVV10": -0.42, "HSE06-D3(BJ)": -0.43, "rev-vdW-DF2": -0.35, "RPBE": -0.6, "ωB97M-V": -0.56}], "agreement": {"margin": 0.03, "all methods but RPBE": {"on_each_member's_sign": {"agree": 2, "disagree": 0}, "on_each_pair's_order": {"agree": 1, "disagree": 0}}, "all methods": {"on_each_member's_sign": {"agree": 2, "disagree": 0}, "on_each_pair's_order": {"agree": 1, "disagree": 0}}, "HSE06-D3(BJ) against r²SCAN+rVV10": {"on_each_member's_sign": {"agree": 2, "disagree": 0}, "on_each_pair's_order": {"agree": 1, "disagree": 0}, "mean_difference": -0.07, "mean_absolute_difference_as_percent_of_the_mean_size": 5.0, "mean_absolute_difference_in_changes_between_members_as_percent_of_their_mean_size": 6.2}, "rev-vdW-DF2 against r²SCAN+rVV10": {"on_each_member's_sign": {"agree": 2, "disagree": 0}, "on_each_pair's_order": {"agree": 1, "disagree": 0}, "mean_difference": 0.135, "mean_absolute_difference_as_percent_of_the_mean_size": 9.7, "mean_absolute_difference_in_changes_between_members_as_percent_of_their_mean_size": 6.7}, "ωB97M-V against r²SCAN+rVV10": {"on_each_member's_sign": {"agree": 2, "disagree": 0}, "on_each_pair's_order": {"agree": 1, "disagree": 0}, "mean_difference": -0.065, "mean_absolute_difference_as_percent_of_the_mean_size": 5.4, "mean_absolute_difference_in_changes_between_members_as_percent_of_their_mean_size": 7.7}, "RPBE against r²SCAN+rVV10": {"on_each_member's_sign": {"agree": 2, "disagree": 0}, "on_each_pair's_order": {"agree": 1, "disagree": 0}, "mean_difference": 0.625, "mean_absolute_difference_as_percent_of_the_mean_size": 57.9, "mean_absolute_difference_in_changes_between_members_as_percent_of_their_mean_size": 83.0}}}]}